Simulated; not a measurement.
{"formula": "BaMgSiO4", "space_group": "P6_3", "property": "Bader charges", "method": {"name": "r²SCAN, with Bader's analysis of the density", "program": "our DFT code", "known_error": "In our tests on over 100 crystals, our DFT code's and VASP's mean charges of an element differed by 0.01 e in the median, and by about 0.3 e at most, in perchlorates, where our DFT code's match a calculation with all the electrons."}, "notes": ["A Bader charge is not an oxidation state: in a salt it's usually smaller, and in an alloy it also counts how the atoms share the space.", "Our own script averages the atoms' charges, and gives any maximum of the density on a bond between two like atoms of a non-metal or metalloid to those atoms.", "The remaining notes are on the crystal's structure and ground state.", "The gap in r²SCAN is typically 20 to 30% too narrow, by our tests."], "structure": {"cell": {"a": 9.128, "c": 8.757}, "sites": [["Ba", "2a", 0, 0, 0], ["Ba", "2b", "1/3", "2/3", 0.0172], ["Ba", "2b", "1/3", "2/3", 0.5247], ["Mg", "6c", 0.0124, 0.3317, 0.2132], ["Si", "6c", 0.0116, 0.3398, 0.8179], ["O", "6c", 0.0619, 0.3498, 0.9982], ["O", "6c", 0.0908, 0.236, 0.7326], ["O", "6c", 0.0939, 0.5343, 0.7568], ["O", "6c", 0.194, 0.7632, 0.3005]], "relaxed_in": "r²SCAN", "starting_structure": "a calculated one from the Materials Project"}, "values": {"mean_charges_e": {"Ba": 1.65, "Mg": 1.74, "Si": 3.3, "O": -1.67}, "mean_basin_volumes_Å3": {"Ba": 25.4, "Mg": 5.1, "Si": 2.8, "O": 17.9}}, "ground_state": {"method": "r²SCAN", "program": "our DFT code", "energy_above_hull_meV_per_atom": 22, "magnetic_order": "none"}, "run_times": {"this_property": ["Our DFT code, r²SCAN single point with Bader charges (42 atoms, 80 k-points): 25 s on 16 vCPUs (AMD EPYC)."]}}